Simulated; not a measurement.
{"formula": "Ni4Zn8In", "space_group": "I4/mmm", "property": "Bader charges", "method": {"name": "r²SCAN, with Bader's analysis of the density", "program": "our DFT code", "known_error": "In our tests on over 100 crystals, our DFT code's and VASP's mean charges of an element differed by 0.01 e in the median, and by about 0.3 e at most, in perchlorates, where our DFT code's match a calculation with all the electrons."}, "notes": ["Sites are numbered by element in the order of the structure's list, and are given only where an element's atoms differ by 0.05 e or more.", "A Bader charge is not an oxidation state: in a salt it's usually smaller, and in an alloy it also counts how the atoms share the space.", "Our own script averages the atoms' charges, and gives any maximum of the density on a bond between two like atoms of a non-metal or metalloid to those atoms.", "Electrons between the atoms, as in an electride, count as an atom's unless the density has a maximum there."], "values": {"mean_charges_e": {"Ni": -0.37, "Zn": 0.12, "In": 0.47}, "charges_of_unlike_sites_e": {"Zn1": 0.16, "Zn2": 0.09}, "mean_basin_volumes_Å3": {"Ni": 12.8, "Zn": 13.3, "In": 18.8}}, "structure": {"cell": {"a": 8.367, "c": 5.033}, "sites": [["Ni", "8f", 0.25, 0.25, 0.25], ["Zn", "8i", 0.3332, 0, 0], ["Zn", "8j", 0.2733, 0.5, 0], ["In", "2a", 0, 0, 0]], "relaxed_in": "r²SCAN", "starting_structure": "a calculated one from the Alexandria database"}, "ground_state": {"method": "r²SCAN", "program": "our DFT code", "energy_above_hull_meV_per_atom": 63, "magnetic_order": "none"}, "run_times": {"this_property": ["Our DFT code, r²SCAN single point with Bader charges (13 atoms, 500 k-points): 32 s on 4 vCPUs (AMD EPYC)."]}}